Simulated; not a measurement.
{"formula": "Rb3YNp2S6", "space_group": "C2/m", "property": "magnetic ground state among collinear orders", "method": {"name": "r²SCAN+rVV10", "program": "dft", "known_error": "On compounds of Ce, Yb and the actinides in our tests, it told rightly whether a magnet has a net moment or is an antiferromagnet in 29 of 41, and gave moments to 30 of 43 that have no magnetic order."}, "notes": ["The moments are spins alone, and a site's is that within a sphere whose radius is about 0.4 of its atom's shortest bond.", "The values with spin–orbit coupling rest on a further run, with no atom moved and the spins started along c. All the others leave it out. A small change in an actinide's spin doesn't show that the coupling matters little.", "A partly filled 5f shell has several states in r²SCAN, and a calculation can end in one that is up to 0.1 eV per atom above the lowest, with another gap and another ranking of the magnetic orders.", "The moments on neptunium are the spins alone, without the orbital moment, which opposes the spin and is usually as large or larger. The real moments on neptunium, and their order, may be quite different, or they may vanish.", "r²SCAN puts the filled 5f levels of neptunium too high and the empty ones too low, so the real gap may be much wider than r²SCAN's.", "With spin–orbit coupling a gap in r²SCAN+rVV10 is usually too narrow, so it needn't be nearer the real one than the gap without."], "caution": "Some of these results are doubtful; see the notes after them.", "structure": {"cell": {"a": 7.157, "b": 12.395, "c": 7.961, "beta": 107.44}, "sites": [["Rb", "2a", 0, 0, 0], ["Rb", "4g", 0, 0.3326, 0], ["Y", "2d", 0, 0.5, 0.5], ["Np", "4h", 0, 0.1666, 0.5], ["S", "4i", 0.2384, 0, 0.6959], ["S", "8j", 0.2287, 0.3366, 0.6956]], "relaxed_in": "r²SCAN+rVV10", "starting_structure": "a calculated one from the Alexandria database"}, "values": {"magnetic_order": "ferromagnetic", "kind_of_order_is_decided_in_this_method": false, "net_moment_μB_per_formula_unit": 8.0, "magnetisation_T": 0.28, "site_moments_μB": {"Np": 3.64}, "with_spin_orbit": {"sizes_of_spin_moments_μB": {"Np": 3.5}, "net_spin_moment_μB_per_formula_unit": 7.75}, "without_it_on_the_same_k_points": {"sizes_of_spin_moments_μB": {"Np": 3.65}, "net_spin_moment_μB_per_formula_unit": 8.0}, "list_of_orders": null}, "ground_state": {"method": "r²SCAN+rVV10", "program": "dft", "energy_above_hull_meV_per_atom": 0}, "notes_on_the_results": {"notes": ["The magnetic order is undecided, since the lowest states are too close to rank with confidence. One of them has opposed spins and no net moment, and the values are for another.", "This is the lowest state found from 12 collinear starts. With the full k-points, and relaxed only where that promised a gain, the best other state lies within 0.1 meV per Np of it. The gap depends on the order: in r²SCAN+rVV10 and on the same k-points, another state, with opposed spins and no net moment, has a gap that is 0.14 eV wider.", "The runs that ranked the magnetic orders may have filled the f orbitals differently, so the energies of the first, rougher runs aren't listed.", "A run with spin–orbit coupling can settle in several states, so it was started both afresh and from the saved density of a run without the coupling. The start from the density gives the values with the coupling, since it ended 171 meV per Np atom below the fresh start, which had a gap of 0.06 eV. These starts can't rule out a still lower state. Each run that read the density was on the DFT code, and its time includes a repeat of the run that saved it."]}}